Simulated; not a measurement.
{"formula": "GdYH2Br4", "space_group": "P-6m2", "property": "electric field gradients and quadrupole couplings", "method": {"name": "r²SCAN+rVV10", "program": "dft", "known_error": "In our tests on 74 crystals, none a known magnet or with a U, 83 quadrupole couplings lay typically 10% from the measured ones, but small ones can be far off, and in four salts with nearly degenerate d orbitals Fe's Mössbauer splittings were mostly 1.6 to 3 times too large."}, "notes": ["The gradients are for atoms at rest. Vzz is the tensor's principal value of largest size. A coupling is the size of eQVzz/h, for the isotope's tabulated quadrupole moment Q (Stone, IAEA, INDC(NDS)-0833, 2021). A site's number counts its element's sites in the structure's order.", "Spin–orbit coupling is left out, which can move the gradients at and beside Gd. In our tests it moved some heavy elements' by next to nothing, and Bi's in Bi₂Se₃ by over half.", "The gradient at Gd is less sure than the known error says: in our tests on three metals, Gd's was 0.4 to 1.6 times the measured one.", "The gradients are those of the magnetic state, whose order, uneven filling of the orbitals or slight distortion can give a site a gradient or an asymmetry that the structure's symmetry forbids. Where it makes a site's atoms differ, the largest is given. An NQR line leaves out the hyperfine field of that order, which would split it.", "Our tests had no ²H.", "The remaining notes are on the crystal's structure and ground state.", "The gap of a halide in r²SCAN+rVV10 is typically 25 to 35% too narrow, by our tests.", "r²SCAN+rVV10 can choose the wrong magnetic order, or give one to a crystal that really has none."], "structure": {"cell": {"a": 3.839, "c": 13.985}, "sites": [["Gd", "1a", 0, 0, 0], ["Y", "1b", 0, 0, 0.5], ["H", "1c", "1/3", "2/3", 0], ["H", "1f", "2/3", "1/3", 0.5], ["Br", "2h", "1/3", "2/3", 0.364], ["Br", "2i", "2/3", "1/3", 0.1378]], "relaxed_in": "r²SCAN+rVV10", "starting_structure": "a calculated one from the Open Quantum Materials Database"}, "values": {"sites": {"Gd": {"Vzz_1e21_V_per_m2": 9.44, "asymmetry": 0.0, "isotope": "155Gd", "quadrupole_coupling_size_MHz": 290, "highest_NQR_line_MHz": 145}, "Y": {"Vzz_1e21_V_per_m2": 4.6, "asymmetry": 0.0}, "H1": {"Vzz_1e21_V_per_m2": -0.49, "asymmetry": 0.0, "isotope": "2H", "quadrupole_coupling_size_MHz": 0.034, "highest_NQR_line_MHz": 0.026}, "H2": {"Vzz_1e21_V_per_m2": -0.48, "asymmetry": 0.0, "isotope": "2H", "quadrupole_coupling_size_MHz": 0.033, "highest_NQR_line_MHz": 0.025}, "Br1": {"Vzz_1e21_V_per_m2": 3.87, "asymmetry": 0.0, "Vzz_axis": "along c", "isotope": "79Br", "quadrupole_coupling_size_MHz": 28.9, "highest_NQR_line_MHz": 14.5}, "Br2": {"Vzz_1e21_V_per_m2": 4.28, "asymmetry": 0.0, "Vzz_axis": "along c", "isotope": "79Br", "quadrupole_coupling_size_MHz": 31.9, "highest_NQR_line_MHz": 16.0}}}, "ground_state": {"method": "r²SCAN+rVV10", "program": "dft", "energy_above_hull_meV_per_atom": 0, "magnetic_order": "antiferromagnetic"}, "notes_on_the_results": {"notes": ["By Löwdin's projections, Br1's p orbital along the axis of Vzz holds 1.77 electrons, and the two across it 1.79 each on average; Br2's p orbital along the axis of Vzz holds 1.75 electrons, and the two across it 1.78 each on average. These counts move charge from anions to cations, so they compare only between sites with like neighbours, and to about 0.03 electron. In our tests an imbalance of under 0.2 electron followed the gradient poorly."]}, "run_times": {"this_property": ["r²SCAN+rVV10 single point with electric field gradients (32 atoms, 144 k-points, spin-polarised): 4.7 min on 16 vCPUs (Intel Xeon).", "r²SCAN+rVV10 single point (32 atoms, 144 k-points, spin-polarised): 98 s on 16 vCPUs (AMD EPYC).", "Together these used 1.7 vCPU-hours."]}}